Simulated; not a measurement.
{"formula": "Sr2PtAgSn2", "space_group": "Pmc2_1", "property": "relaxed structure and formation energy", "method": {"name": "r²SCAN", "program": "dft", "known_error": "On alloys and other crystals with few anions or none in our tests, it missed measured formation enthalpies by 0.05 eV per atom and volumes by 1.5% on average. Its competing phases and elements may have used any of our builds. Put on one zero, their energies agreed within 0.13 meV per atom in nine of ten, but about one magnetic run in fifty ended in another state."}, "notes": ["A learned potential took the relaxation's first steps, and DFT finished it. No distortion of lower symmetry was looked for, except any that an order of spins or orbitals brings, so the crystal may be unstable against one.", "The values with spin–orbit coupling rest on a further run, with no atom moved. All the others leave it out.", "The hull is built from a list of measured and predicted phases of these elements, in the same method. Most of those were relaxed by a learned potential and then loosely by DFT, which in a few left the potential's cell as it was.", "In our tests the cohesive energies of 22 transition metals missed by 0.4 eV per atom on average, and a compound carries its elements' errors in proportion.", "The states at the Fermi level are averaged over about 0.1 eV.", "A label such as Sr1 counts that element's sites, in the structure's order.", "The formation energy is relative to fcc Sr (ferromagnetic in r²SCAN, unlike the real metal; the moments lower that metal by about 8 meV per Sr atom), fcc Pt, fcc Ag and grey Sn.", "Our list of phases has no other structure of this formula, so none was compared.", "r²SCAN puts grey tin, the reference for Sn, about 0.1 eV per atom too far below white tin, the metal (against the real difference in Mehl et al., arXiv:2010.07168). So a metal's formation energy can be about 0.1 eV too high for each Sn atom, as our fit to measured intermetallics also finds, with a wide scatter. That changes its energy above the hull only where elemental Sn is a competing phase."], "values": {"formation_energy_eV_per_atom": -0.718, "energy_above_hull_meV_per_atom": 38, "cohesive_energy_eV_per_atom": 3.83, "band_gap_eV": 0.0, "states_at_fermi_level_per_eV_per_atom": 0.49, "unenhanced_sommerfeld_coefficient_mJ_per_K2_per_mol_of_atoms": 1.16, "density_g_per_cm3": 7.7, "volume_Å3_per_atom": 25.71, "magnetic_order": "none", "formation_energy_with_spin_orbit_eV_per_atom": -0.709, "band_gap_with_spin_orbit_eV": 0.0, "states_at_fermi_level_with_spin_orbit_per_eV_per_atom": 0.48, "dimensions_of_bonding": 3, "is_polar": true, "nearest_neighbours_Å": {"Pt–Sn": 2.75, "Ag–Sn": 2.86, "Sr–Ag": 3.27, "Sr–Pt": 3.27}, "neighbours": {"Sr1": "2 Pt at 3.27 and 3.59 Å, 4 Ag (2 at 3.30 and 2 at 3.56 Å), 6 Sn (2 at 3.41, 1 at 3.51 and 3 at 3.54 Å) and 4 Sr at 4.01 Å", "Sr2": "2 Ag at 3.27 and 3.63 Å, 6 Sn at 3.31 to 3.52 Å, 4 Pt (2 at 3.31 and 2 at 3.57 Å) and 4 Sr (2 at 4.01 and 2 at 4.02 Å)", "Pt": "4 Sn (2 at 2.75, 1 at 2.77 and 1 at 2.92 Å) and 6 Sr at 3.27 to 3.59 Å", "Ag": "4 Sn (2 at 2.86, 1 at 2.90 and 1 at 2.97 Å) and 6 Sr at 3.27 to 3.63 Å", "Sn1": "2 Pt at 2.77 and 2.92 Å, 2 Ag at 2.86 Å and 6 Sr at 3.31 to 3.54 Å", "Sn2": "2 Pt at 2.75 Å, 2 Ag at 2.90 and 2.97 Å and 6 Sr at 3.38 to 3.54 Å"}, "shortest_distances_of_other_pairs_Å": {"Sn–Sn": 3.96}, "lowest_mixture_of_other_formulas": [{"formula": "SrAgSn", "space_group": "Imm2", "share_of_atoms": 0.5, "formation_energy_eV_per_atom": -0.578, "structure_is_by_analogy": true}, {"formula": "SrPtSn", "space_group": "Pnma", "share_of_atoms": 0.5, "formation_energy_eV_per_atom": -0.934, "structure_is_from": "the Materials Project"}], "energy_above_that_mixture_meV_per_atom": 38}, "structure": {"cell": {"a": 4.818, "b": 8.181, "c": 7.829}, "sites": [["Sr", "2a", 0, 0.0536, 0], ["Sr", "2b", 0.5, 0.4449, 0.0237], ["Pt", "2a", 0, 0.3387, 0.7065], ["Ag", "2b", 0.5, 0.1589, 0.316], ["Sn", "2a", 0, 0.3457, 0.3341], ["Sn", "2b", 0.5, 0.1758, 0.6948]], "relaxed_in": "r²SCAN", "before_relaxation": {"source": "a calculated one, made by putting other elements into a structure from the Materials Project or the Crystallography Open Database and relaxing it with the learned potential PET-OMat", "space_group": "Pmc2_1", "cell": {"a": 4.84, "b": 8.335, "c": 7.822}, "sites": [["Sr", "2a", 0, 0.0567, 0], ["Sr", "2b", 0.5, 0.4444, 0.0233], ["Pt", "2a", 0, 0.3427, 0.7116], ["Ag", "2b", 0.5, 0.1556, 0.3126], ["Sn", "2a", 0, 0.3424, 0.3381], ["Sn", "2b", 0.5, 0.1791, 0.6911]]}}, "notes_on_the_results": {"notes": ["No lower state came from starting with parallel spins."]}, "run_times": {"relaxation_and_ground_state": ["The learned potential PET-MAD, first guess at the structure, which DFT may not use (12 atoms): 11 s on 4 vCPUs (AMD EPYC).", "r²SCAN single point, 4 runs (12 atoms): from 25 s (120 k-points, light settings) to 41 s (120 k-points, spin-polarised, light settings) on 4 vCPUs (AMD EPYC), summing to 2.4 min.", "r²SCAN single point (12 atoms, 300 k-points): 19 s on 16 vCPUs (AMD EPYC).", "r²SCAN relaxation, 2 runs (12 atoms): 18 s (128 k-points, 5 steps) and 29 s (300 k-points, 4 steps) on 16 vCPUs (AMD EPYC).", "r²SCAN single point with band energies (12 atoms, 160 k-points, bands at 158 k-points): 31 s on 16 vCPUs (AMD EPYC).", "r²SCAN single point with density of states (12 atoms, 72 k-points, 576-point k-mesh for the density of states): 16 s on 16 vCPUs (AMD EPYC).", "r²SCAN+SOC single point with density of states (12 atoms, 72 k-points, 576-point k-mesh for the density of states): 59 s on 16 vCPUs (AMD EPYC).", "Together these used 56 vCPU-minutes."]}}